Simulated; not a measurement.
{"formula": "Cu3SbSe3", "space_group": "Pnma", "property": "relaxed structure and ground state", "method": {"name": "PBEsol", "program": "VASP 6.6.1", "in_general": "The crystal is relaxed with density functional theory in VASP, a plane-wave PAW code, using PBEsol, a GGA functional, with spin. DFT starts from a learned potential's guess (PET-MAD or PET-OMat) where that lies near the starting structure, and from the starting structure too where the guess goes far. A few collinear magnetic orders are tried wherever a moment survives, and the relaxation keeps the starting symmetry unless such an order lowers it. All this is at 0 K, for perfectly ordered crystals, without zero-point energy, spin–orbit coupling, a Hubbard U or long-range dispersion forces. VASP gives the energies, forces and stresses, and our own optimiser moves the atoms and the cell, with the stress corrected for the finite cutoff."}, "structure": {"cell": {"a": 7.946, "b": 10.508, "c": 6.708}, "sites": [["Cu", "4c", 0.2052, 0.25, 0.0478], ["Cu", "8d", 0.1058, 0.0522, 0.2294], ["Sb", "4c", 0.2519, 0.25, 0.616], ["Se", "4c", 0.0043, 0.25, 0.3582], ["Se", "8d", 0.1541, 0.0569, 0.848]], "relaxed_in": "PBEsol", "starting_structure": "a measured one from the Crystallography Open Database", "before_relaxation": {"space_group": "Pnma", "cell": {"a": 7.986, "b": 10.614, "c": 6.837}, "sites": [["Cu", "4c", 0.1912, 0.25, 0.0691], ["Cu", "8d", 0.0913, 0.0427, 0.2554], ["Sb", "4c", 0.2511, 0.25, 0.6115], ["Se", "4c", 0.006, 0.25, 0.3643], ["Se", "8d", 0.1611, 0.0658, 0.8447]]}}, "values": {"volume_Å3_per_atom": 20.0, "density_g_per_cm3": 6.52, "formation_energy_eV_per_atom": -0.119, "band_gap_eV": 0.42, "least_direct_gap_eV": 0.58, "magnetic_order": "none"}, "measured": ["Measured at an unlisted temperature: a = 7.986 Å, b = 10.614 Å and c = 6.837 Å (Pfitzner, Zeitschrift für anorganische und allgemeine Chemie 621, 685, 1995; COD 1536567). The relaxed volume is 3.4% smaller. In the measured cell, the relaxed fractional coordinates put every atom within 0.24 Å of its measured place. One Sb atom's nearest Cu in the measured crystal lies at 3.16 Å, and in the relaxed one those two lie 2.92 Å apart. One Cu atom's 2 nearest Cu in the measured crystal lie at a mean of 2.66 Å, and in the relaxed one the same atoms lie at a mean of 2.54 Å. Either the calculation or the measurement may be at fault, since published coordinates are often much less sure than the cell."], "notes_on_the_results": {"notes": ["Relaxed Cu₃SbSe₃: space group Pnma, 28 atoms in the primitive cell, 20.00 Å³ per atom, 6.52 g/cm³", "Neighbours: Cu1 has 4 Se (1 at 2.46, 2 at 2.47 and 1 at 2.62 Å), 2 Cu at 2.54 Å and 1 Sb at 2.92 Å [CuSe₄ tetrahedron]. Cu2 has 4 Se at 2.36 to 2.59 Å and 1 Cu at 2.54 Å [CuSe₄, with angles of 86 to 125°]. Sb has 3 Se (1 at 2.62 and 2 at 2.67 Å) and 1 Cu at 2.92 Å [SbSe₃, with angles of 99 and 100°]. Se1 has 4 Cu (2 at 2.39, 1 at 2.46 and 1 at 2.62 Å) and 1 Sb at 2.62 Å. Se2 has 4 Cu at 2.36 to 2.59 Å and 1 Sb at 2.67 Å.", "DFT ends in this structure both from the starting structure and from a learned potential's guess.", "Formation energy: −0.119 eV per atom, from fcc Cu (space group Fm-3m), rhombohedral Sb (space group R-3m) and trigonal Se (space group P3_121).", "Magnetism: no moments survive from a start with parallel spins.", "Band gap (PBEsol): 0.42 eV, indirect, from Γ to the zone-boundary point k = (0, 0.5, 0.5). The least direct gap is 0.58 eV, at a point near k = (0.18, 0, 0). Here k is in the reciprocal axes of the conventional cell."]}, "run_times": {"this_calculation": ["The learned potential PET-MAD, first guess at the structure, which DFT may not use (28 atoms): 16 s on 4 vCPUs (AMD EPYC).", "VASP, PBEsol single point, 5 runs (28 atoms): from 2.4 min (12 k-points, spin-polarised, light settings) to 4.7 min (64 k-points) on 32 vCPUs, summing to 17 min.", "The learned potential PET-OMat, finite-difference Hessian to precondition DFT's relaxation, 2 runs (28 atoms): 12 to 13 s each on 4 vCPUs (Intel Xeon).", "VASP, PBEsol relaxation, 2 runs (28 atoms, 6 steps): 8.7 min (12 k-points) and 13 min (24 k-points) on 32 vCPUs.", "VASP, PBEsol single point with band energies (28 atoms, 36 k-points, bands at 108 k-points): 17 min on 32 vCPUs (AMD EPYC).", "Together these used 29 vCPU-hours."]}}